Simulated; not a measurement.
{"formula": "Mn7(PO4)6", "space_group": "P-1", "property": "Bader charges", "method": {"name": "r²SCAN+U (U = 1.7 eV on Mn), with Bader's analysis of the density", "program": "our DFT code", "known_error": "In our tests on over 100 crystals, our DFT code's and VASP's mean charges of an element differed by 0.01 e in the median, and by about 0.3 e at most, in perchlorates, where our DFT code's match a calculation with all the electrons."}, "notes": ["Sites are numbered by element in the order of the structure's list, and are given only where an element's atoms differ by 0.05 e or more.", "A Bader charge is not an oxidation state: in a salt it's usually smaller, and in an alloy it also counts how the atoms share the space.", "Our own script averages the atoms' charges, and gives any maximum of the density on a bond between two like atoms of a non-metal or metalloid to those atoms.", "The remaining notes are on the crystal's structure and ground state.", "In our tests on oxides of divalent Mn or Ni, the gap in r²SCAN with a U was mostly too narrow, by up to 1.8 eV.", "r²SCAN+U can choose the wrong magnetic order, or give one to a crystal that really has none."], "caution": "The crystal's structure or ground state is in some doubt; see the notes after the results.", "structure": {"cell": {"a": 6.337, "b": 8.335, "c": 9.148, "alpha": 100.46, "beta": 108.38, "gamma": 103.18}, "sites": [["Mn", "1a", 0, 0, 0], ["Mn", "2i", 0.0631, 0.7543, 0.544], ["Mn", "2i", 0.2689, 0.8007, 0.2546], ["Mn", "2i", 0.3659, 0.4457, 0.1069], ["P", "2i", 0.1092, 0.6115, 0.8518], ["P", "2i", 0.2376, 0.1641, 0.7733], ["P", "2i", 0.392, 0.2248, 0.3654], ["O", "2i", 0.0186, 0.2041, 0.6654], ["O", "2i", 0.1019, 0.6113, 0.6835], ["O", "2i", 0.1156, 0.5217, 0.1606], ["O", "2i", 0.1454, 0.7821, 0.9625], ["O", "2i", 0.2246, 0.9807, 0.7141], ["O", "2i", 0.2279, 0.2008, 0.9433], ["O", "2i", 0.2413, 0.2572, 0.4621], ["O", "2i", 0.2731, 0.0511, 0.2377], ["O", "2i", 0.3123, 0.5347, 0.9222], ["O", "2i", 0.3678, 0.771, 0.5135], ["O", "2i", 0.4414, 0.369, 0.2867], ["O", "2i", 0.461, 0.2841, 0.7747]], "relaxed_in": "r²SCAN+U (U = 1.7 eV on Mn)", "starting_structure": "a calculated one from the Materials Project"}, "values": {"mean_charges_e": {"Mn": 1.8, "P": 3.89, "O": -1.5}, "charges_of_unlike_sites_e": {"Mn1": 1.63, "Mn2": 1.94, "Mn3": 1.62, "Mn4": 1.94, "O1": -1.48, "O2": -1.47, "O3": -1.5, "O4": -1.56, "O5": -1.54, "O6": -1.52, "O7": -1.46, "O8": -1.56, "O9": -1.44, "O10": -1.47, "O11": -1.44, "O12": -1.53}, "mean_basin_volumes_Å3": {"Mn": 9.4, "P": 2.8, "O": 14.3}}, "ground_state": {"method": "r²SCAN+U", "program": "our DFT code", "energy_above_hull_meV_per_atom": 5, "magnetic_order": "ferrimagnetic", "kind_of_order_is_decided_in_this_method": false}, "notes_on_the_results": {"notes": ["The remaining notes are on the crystal's structure and ground state.", "The magnetic order is undecided, since the lowest states are too close to rank with confidence.", "The gap depends on the order: in r²SCAN+U and on the same k-points, another state, with opposed spins and no net moment, has a gap that is 0.31 eV wider."]}, "run_times": {"this_property": ["Our DFT code, r²SCAN+U single point with Bader charges (37 atoms, 96 k-points, spin-polarised): 2.6 min on 16 vCPUs (AMD EPYC)."]}}